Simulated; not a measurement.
{"formula": "SrCuScTeS2", "space_group": "Cmcm", "property": "refractive index and optical absorption", "method": {"name": "r²SCAN by independent particles, moved to HSE06's gap, without excitons, local fields, phonons or spin–orbit coupling", "program": "dft", "known_error": "In our tests on 54 crystals with direct gaps over 1.2 eV, it missed the refractive index measured below the gap by 3% on average, while Abbe numbers were about a quarter too high, and absorption near the edge was often only half the measured."}, "notes": ["If p, d or f levels of Te form a band edge, spin–orbit coupling mixes them, which can brighten a weak or forbidden transition, though not one that parity forbids, and can shrink the spread between polarisations.", "The onsets share the error of HSE06's gap. In our tests on 80 compounds of Cu or Ag, HSE06 missed the measured gap by 0.35 eV on average, and was usually too narrow.", "Coordinates of k are in the reciprocal axes of the conventional cell.", "The remaining notes are on the crystal's structure and ground state.", "r²SCAN puts Cu's and Ag's filled d levels too high, so such a compound's gap is typically 0.6 to 1.1 eV too narrow, and can close."], "caution": "Some of these results are doubtful; see the notes after them.", "structure": {"cell": {"a": 3.921, "b": 13.939, "c": 10.528}, "sites": [["Sr", "4c", 0, 0.2112, 0.25], ["Cu", "4c", 0, 0.5208, 0.25], ["Sc", "4a", 0, 0, 0], ["Te", "4c", 0, 0.9012, 0.25], ["S", "8f", 0, 0.3853, 0.5715]], "relaxed_in": "r²SCAN", "starting_structure": "a calculated one from the Open Quantum Materials Database"}, "values": {"refractive_index_at_long_wavelengths": 2.68, "electronic_permittivity": 7.19, "refractive_index_at_589_nm": 3.17, "refractive_index_at_589_nm_by_polarisation": {"along a": 3.0, "along b": 2.81, "along c": 3.64}, "birefringence_at_long_wavelengths": 0.244, "birefringence_at_589_nm": 0.824, "abbe_number": null, "onset_of_direct_absorption_at_1_per_μm_eV": 2.07, "onset_above_band_gap_eV": 1.06, "onset_of_direct_absorption_at_10_per_μm_eV": 2.52, "direct_absorption_at_589_nm_per_μm": 2.4, "efficiency_of_an_ideal_solar_cell_0.5_μm_thick_by_direct_absorption_percent": 17.7}, "ground_state": {"method": "r²SCAN", "program": "dft", "energy_above_hull_meV_per_atom": 94, "magnetic_order": "none"}, "notes_on_the_results": {"notes": ["Every transition is moved up by 0.51 eV, which makes the least direct gap 1.03 eV, as in HSE06. The band gap in HSE06 is 1.00 eV, and without phonons nothing is absorbed between the two.", "The transition across r²SCAN's least direct gap, at the zone-boundary point k = (0, 1, 0), is forbidden or nearly so: its Kane energy 2|p|²/m is under 0.01 eV. The first transition at that point whose mean Kane energy is 1 eV or more lies 1.53 eV higher.", "Direct absorption that is under 1 per μm, but can still matter in a thick piece, begins at the least direct gap of 1.03 eV.", "Some polarisation reaches 1 per μm at 1.12 eV, and at 2.24 eV all of them do, a spread of 1.12 eV. By axis, it is first reached at 1.12 eV along a, 2.24 eV along b and 2.06 eV along c. In between, the strongest absorption falls back to 0.80 per μm, at 2.06 eV.", "Up to 8 eV, the mean ε₂, smoothed by 0.1 eV, has peaks of 8.4 at 3.4 eV, 8.8 at 5.5 eV and 8.5 at 6.2 eV.", "Light of 589 nm lies above the direct gap, so the index there is the real part of a complex one, which we haven't tested and which can change fast with the wavelength. The mean index rises by 0.7765 from 656 to 486 nm, for an Abbe number of 2.8, which doesn't count, since the crystal absorbs at or near those wavelengths.", "Sunlight (AM1.5G) offers 48.0 mA/cm² above the band gap of 1.00 eV, of which a film 500 nm thick on a mirror, with no reflection at its front, absorbs 27.5. With only the radiative loss of a perfect absorber with that gap, a film's efficiency would be 17.7%.", "Spin–orbit coupling, which is left out, narrows the least direct gap by 0.07 eV, and may move the onsets by as much."]}, "run_times": {"this_property": ["HSE06 single point with band energies (12 atoms, 81 k-points, bands at 4 k-points): 41 s on 16 vCPUs (AMD EPYC).", "HSE06 single point (12 atoms, 81 k-points): 26 s on 16 vCPUs (AMD EPYC).", "r²SCAN single point with independent-particle optics (12 atoms, 120 k-points, 60-point k-mesh for the optics, 142 bands, k·p interpolation between the k-points): 1.7 min on 4 vCPUs (AMD EPYC).", "r²SCAN single point with independent-particle optics (12 atoms, 120 k-points, 1 k-point for the optics, 39 empty bands): 28 s on 4 vCPUs (AMD EPYC).", "Together these used 27 vCPU-minutes."]}}